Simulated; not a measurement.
{"formula": "Bi2Te2Se", "space_group": "R-3m", "property": "relaxed structure and formation energy", "method": {"name": "r²SCAN+rVV10", "program": "dft", "known_error": "On layered crystals in our tests, it missed measured formation enthalpies by 0.08 eV per atom and volumes by 1.9% on average. Its competing phases and elements may have used one too. Put on one zero, their energies agreed within 0.13 meV per atom in nine of ten, but about one magnetic run in fifty ended in another state."}, "notes": ["A learned potential took the relaxation's first steps, and DFT finished it. No distortion of lower symmetry was looked for, except any that an order of spins or orbitals brings, so the crystal may be unstable against one.", "The values with spin–orbit coupling rest on a further run, with no atom moved. All the others leave it out. In our tests on four compounds of Pb, formation energies lay 0.12 eV per atom below measured enthalpies on average without the coupling, and 0.03 below with it.", "The hull is built from a list of measured and predicted phases of these elements, in the same method. Most of those were relaxed by a learned potential and then loosely by DFT, which in a few left the potential's cell as it was.", "Without spin–orbit coupling, which lowers free atoms of Tl, Pb, Bi and Po, the cohesive energy is too high.", "The formation energy is relative to rhombohedral Bi, trigonal Te and trigonal Se.", "Our list of phases has no other structure of this formula, so none was compared.", "Its two gaps alone don't show whether spin–orbit coupling has inverted the bands.", "Without spin–orbit coupling, the gap in r²SCAN+rVV10 of a compound of Pb, Bi or Po can be far wider than the real one, as it is in PbTe and Bi₂Te₃.", "With spin–orbit coupling a gap in r²SCAN+rVV10 is usually too narrow, unless the bands are inverted, so it needn't be nearer the real one than the gap without."], "caution": "Some of these results are doubtful; see the notes after them.", "values": {"formation_energy_eV_per_atom": -0.345, "energy_above_hull_meV_per_atom": 0, "cohesive_energy_eV_per_atom": 2.91, "band_gap_eV": 0.54, "gap_is_direct": true, "least_direct_gap_eV": 0.54, "density_g_per_cm3": 7.56, "volume_Å3_per_atom": 33.06, "magnetic_order": "none", "formation_energy_with_spin_orbit_eV_per_atom": -0.261, "band_gap_with_spin_orbit_eV": 0.23, "least_direct_gap_with_spin_orbit_eV": 0.26, "dimensions_of_bonding": 2, "is_polar": false, "nearest_neighbours_Å": {"Bi–Te": 3.04, "Bi–Se": 3.1}, "neighbours": {"Bi": "3 Te at 3.04 Å and 3 Se at 3.10 Å [BiTe₃Se₃ octahedron]", "Te": "3 Bi at 3.04 Å", "Se": "6 Bi at 3.10 Å"}, "lowest_mixture_of_other_formulas": [{"formula": "Bi4Te3Se3", "space_group": "R3m", "share_of_atoms": 0.667, "formation_energy_eV_per_atom": -0.365, "structure_is_from": "the Materials Project"}, {"formula": "Bi2Te3", "space_group": "R-3m", "share_of_atoms": 0.333, "formation_energy_eV_per_atom": -0.268, "structure_is_from": "the Materials Project"}], "energy_above_that_mixture_meV_per_atom": -12}, "measured": ["Measured: band gap 0.26 eV (tetradymite, rhombohedral, powder, 300 K, diffuse reflectance FT-IR).", "Measured: band gap 0.3 eV (kawazulite, rhombohedral tetradymite-type, single crystal, 295 K, infrared reflectance with Kramers-Kronig analysis).", "Measured: band gap 0.3 eV (n-type).", "Measured: band gap 0.3 eV.", "Measured: density 7.5 g/cm³ (kawazulite).", "Measured: density 8.08 g/cm³ (kawazulite, calculated from X-ray cell).", "Measured: formation enthalpy -101.6 kJ/mol (powder, 298 K, EMF of concentration cells).", "Measured: formation enthalpy -112 kJ/mol."], "structure": {"cell": {"a": 4.303, "c": 30.935}, "sites": [["Bi", "6c", 0, 0, 0.3931], ["Te", "6c", 0, 0, 0.2168], ["Se", "3a", 0, 0, 0]], "relaxed_in": "r²SCAN+rVV10", "before_relaxation": {"source": "a calculated one from the Materials Project", "space_group": "R-3m", "cell": {"a": 4.322, "c": 31.757}, "sites": [["Bi", "6c", 0, 0, 0.3917], ["Te", "6c", 0, 0, 0.2196], ["Se", "3a", 0, 0, 0]]}}, "notes_on_the_results": {"notes": ["With a gap as narrow as this crystal's, r²SCAN+rVV10 can put the wrong valley lowest, as it does in Ge.", "Through its 3 Te and 3 Se, Bi shares edges with 9 Bi, and corners with 3 Bi (Bi–Se–Bi 180°).", "The strongest bonds, judged by their lengths, form layers, and the shortest contact between those is Te–Te at 3.98 Å.", "The relaxed crystal is itself among the listed phases, one from the Materials Project, and the Materials Project or the COD lists a sample in its space group.", "No moments survive from a start with parallel spins.", "The band gap is direct, at Γ."]}, "run_times": {"relaxation_and_ground_state": ["r²SCAN+rVV10 single point, 2 runs (5 atoms): 4 s (64 k-points, spin-polarised) and 4 s (100 k-points) on 4 vCPUs (AMD EPYC).", "r²SCAN+rVV10 relaxation (5 atoms, 121 k-points, 7 steps): 9 s on 4 vCPUs (AMD EPYC).", "r²SCAN+rVV10 relaxation (5 atoms, 338 k-points, 5 steps): 5 s on 16 vCPUs (AMD EPYC).", "r²SCAN+rVV10 single point with band energies, 2 runs (5 atoms, 147 k-points): 7 s (bands at 3 k-points) and 12 s (bands at 88 k-points) on 4 vCPUs (AMD EPYC).", "r²SCAN+rVV10+SOC single point with band energies (5 atoms, 100 k-points, bands at 9 k-points): 7 s on 4 vCPUs (AMD EPYC).", "r²SCAN+rVV10+SOC single point with band energies (5 atoms, 100 k-points, with a search for the band edges over many further k-points): 6 s on 16 vCPUs (AMD EPYC).", "Together these used 5.8 vCPU-minutes."]}}